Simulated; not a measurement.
{"property": "XPS core-level shifts at a defect", "host": "Hf₀.₅Zr₀.₅O₂ in hafnia's polar orthorhombic form, with Hf and Zr in alternate (001) planes", "formula": "HfZrO4", "space_group": "Pc", "defect": "Al on a site of Hf next to La on a site of Hf", "symbol": "Al_Hf–La_Hf(-2)", "charge": -2, "series": ["Core-level shifts of Al in Hf₀.₅Zr₀.₅O₂ in hafnia's polar orthorhombic form, with Hf and Zr in alternate (001) planes", "Core-level shifts of the host's atoms around a guest on a site of Hf next to La on a site of Hf in Hf₀.₅Zr₀.₅O₂ in hafnia's polar orthorhombic form, with Hf and Zr in alternate (001) planes"], "method": "Every value is calculated by DFT, and not measured, in the plane-wave PAW program VASP 6.6.1. The cell has 144 sites, on a lattice from r²SCAN in our DFT code, with one mean-value k-point, a cutoff of 410 eV and the PAW files Al_GW, Hf_sv_GW, La, O and Zr_sv. The start is the lowest state of this charge in an earlier search of many sites, shapes and spins, in r²SCAN and HSE06. Its relaxation is in the meta-GGA r²SCAN, as a closed shell. That state's bonds, charges and core levels are used to choose at most three atoms, within 5.5 Å of the defect. On that structure, r²SCAN, the screened hybrid HSE06 and the GGA PBEsol give each one's binding energy as the difference of two total energies (ΔSCF), without and with a whole core hole. Its electron leaves the cell, the valence electrons relax, and the atoms and the other core electrons are held. The hole has no spin, and there is no spin–orbit coupling. Such an energy holds a constant of the PAW file, so only its shift is given, from a reference in the same supercell. Our own code aligns each cell with the perfect one by its far atoms' core levels, and takes out the potential of a charged defect's images, as Kumagai and Oba's point charges (Phys. Rev. B 89, 195205) in the crystal's calculated static permittivity. Bader charges are from critic2, with the smooth valence density summed in the whole density's basins, so they can differ from all-electron ones. The warm-ups start from neutral atoms' density, which in a charged cell draws a harmless warning from VASP's mixer (BRMIX).", "definitions": "A positive shift is to a higher binding energy. It's that between two peaks of one sample, with one Fermi level, in the limit of few defects. A defect that moves the Fermi level also moves all the peaks together, which isn't counted. A charged defect's own potential is counted, with no screening by free carriers or by a nearby defect of the other sign. The initial-state part is from the Kohn–Sham core level in the ground state, and the screening part is the rest, which is negative where the electrons screen the hole better than at the reference. The final state is the one that an SCF with a closed shell reached, and there are no satellites, widths or intensities. Few atoms lie beside a dilute defect, so a shift doesn't show that its peak could be seen. A small v is a vacancy.", "lab_check": "This method missed its lab check, whose mark was a mean miss of 25%. On 36 shifts of a host's atom with one or two known bonds changed, r²SCAN's mean miss was 0.63 eV, or 56% of the measured shifts' mean size (59% in HSE06 and 52% in PBEsol). Of the 34 that were measured at 0.3 eV or more, it gave 33 the right sign and 1 almost no shift, but it gave the smaller shift of Si–H in silicon the wrong sign. All are lines of O, C, Si, Ge or As, so no metal's line was checked, and none was measured at a lone defect in a bulk crystal. They are of the same bond at a surface, at an interface or in a film, where its strain, screening and charge differ. Our shift was too large in 13 of the 14 where our defect was charged (mostly O–H), and too small in 15 of the 22 where it was neutral. On 6 shifts between two forms of a guest, mostly in heavily doped or implanted samples, r²SCAN's mean miss was 2.55 eV (89%), with every sign right. Most of that miss is from two shifts in SiO₂ between forms of opposite charge, which it made about 2.5 times too large.", "known_error": "In our tests in r²SCAN, a cell about twice as large moved 35 shifts at 16 charged defects by a mean 0.02 eV (1.5% of their mean size) and at most 0.08, and 12 shifts at 6 neutral ones by a mean 0.04 eV (6%) and at most 0.15, at a deep defect in silicon. A cutoff of 600 eV with harder PAW files for the light elements moved 20 shifts by a mean 0.01 eV (0.7%). Like atoms' core levels in the perfect cells differ by up to 0.04 eV, and mostly by under 0.01, so a shift of under 0.1 eV means little. Searching 61 defects again, with three times the random moves, found a lower state at 7 of their 183 stable charges (4%).", "notes": ["La's own line isn't given, as charge that falls into its 4f shell splits that line.", "In our tests on a few gas molecules, the frozen core of this PAW file for Al put two Al 2p shifts a mean 0.15 eV (12%) off all-electron ΔSCF's in PySCF."], "lines": [{"line": "Al 2p", "atom": "Al1", "which": "the defect's own Al", "neighbours_in_r²SCAN": "5 O at 1.83 to 2.15 Å", "Bader_charge_in_r²SCAN_e": 2.5, "against": "the line of Al_Hf(-1) in the same crystal", "shift_eV": {"r²SCAN": -0.23, "HSE06": -0.22, "PBEsol": -0.2}, "agreement_between_methods": "The three methods agree on the sign. They span 0.03 eV, or 14% of their mean size.", "parts_in_r²SCAN_eV": {"initial_state": -0.25, "screening": 0.02}, "alignment_and_images_included_in_r²SCAN_eV": -0.03, "reference_sites_in_r²SCAN": [{"neighbours": "6 O at 1.89 to 2.12 Å", "Bader_charge_e": 2.52}]}, {"line": "O 1s", "atom": "O4", "which": "the O whose bonds the defect changes most, or one of several such, which is on or near a site of its own, 1.8 Å from the nearest part of the defect", "neighbours_in_r²SCAN": "1 Al at 1.85 Å, 1 Zr at 2.04 Å and 1 La at 2.31 Å", "Bader_charge_in_r²SCAN_e": -1.43, "against": "the line of O on the same kind of site in the perfect crystal", "shift_eV": {"r²SCAN": -0.53, "HSE06": -0.56, "PBEsol": -0.5}, "shift_from_the_mean_line_of_all_its_sites_eV": {"r²SCAN": -0.75, "HSE06": -0.8, "PBEsol": -0.73}, "agreement_between_methods": "The three methods agree on the sign. They span 0.06 eV, or 11% of their mean size.", "parts_in_r²SCAN_eV": {"initial_state": -0.61, "screening": 0.08}, "alignment_and_images_included_in_r²SCAN_eV": -0.25, "reference_sites_in_r²SCAN": [{"share": 0.25, "neighbours": "2 Hf at 2.12 to 2.24 Å and 2 Zr at 2.15 to 2.26 Å", "Bader_charge_e": -1.34, "shift_from_the_mean_eV": 0.21}, {"share": 0.25, "neighbours": "2 Hf at 2.13 to 2.25 Å and 2 Zr at 2.13 to 2.26 Å", "Bader_charge_e": -1.34, "shift_from_the_mean_eV": 0.23}, {"is_this_atom's": true, "share": 0.25, "neighbours": "2 Hf at 2.04 to 2.13 Å and 1 Zr at 2.17 Å", "Bader_charge_e": -1.32, "shift_from_the_mean_eV": -0.22}, {"share": 0.25, "neighbours": "2 Zr at 2.04 to 2.16 Å and 1 Hf at 2.13 Å", "Bader_charge_e": -1.32, "shift_from_the_mean_eV": -0.22}]}, {"line": "O 1s", "atom": "O15", "which": "of the O at and around the defect, the one with the largest initial-state shift, which is on or near a site of its own, 2.9 Å from the nearest part of the defect", "neighbours_in_r²SCAN": "2 Zr at 2.02 to 2.19 Å and 1 Hf at 2.05 Å", "Bader_charge_in_r²SCAN_e": -1.3, "against": "the line of O on the same kind of site in the perfect crystal", "shift_eV": {"r²SCAN": -1.07, "HSE06": -1.12, "PBEsol": -1.03}, "shift_from_the_mean_line_of_all_its_sites_eV": {"r²SCAN": -0.84, "HSE06": -0.87, "PBEsol": -0.8}, "agreement_between_methods": "The three methods agree on the sign. They span 0.09 eV, or 8% of their mean size.", "parts_in_r²SCAN_eV": {"initial_state": -1.01, "screening": -0.06}, "alignment_and_images_included_in_r²SCAN_eV": -0.24, "reference_sites_in_r²SCAN": [{"share": 0.25, "neighbours": "2 Hf at 2.12 to 2.24 Å and 2 Zr at 2.15 to 2.26 Å", "Bader_charge_e": -1.34, "shift_from_the_mean_eV": 0.21}, {"is_this_atom's": true, "share": 0.25, "neighbours": "2 Hf at 2.13 to 2.25 Å and 2 Zr at 2.13 to 2.26 Å", "Bader_charge_e": -1.34, "shift_from_the_mean_eV": 0.23}, {"share": 0.25, "neighbours": "2 Hf at 2.04 to 2.13 Å and 1 Zr at 2.17 Å", "Bader_charge_e": -1.32, "shift_from_the_mean_eV": -0.22}, {"share": 0.25, "neighbours": "2 Zr at 2.04 to 2.16 Å and 1 Hf at 2.13 Å", "Bader_charge_e": -1.32, "shift_from_the_mean_eV": -0.22}]}], "structure_in_r²SCAN": {"shape": "One Al lies 0.37 Å from a 7-fold site of Hf, with 5 O at 1.83 to 2.15 Å. One La lies on a 7-fold site of Hf, with 8 O at 2.31 to 2.97 Å. Those two atoms are 3.42 Å apart.", "largest_force_eV_per_Å": 0.03, "triplet_above_the_closed_shell_at_this_structure_and_k_point_eV": 4.46, "nearest_and_most_shifted_atoms": {"columns": "atom, x, y and z (Å from the defect's middle), Bader charge (e), and initial-state shift (eV; Al 2p, O 1s and Zr 3d) from its own site in the perfect crystal, or for one of the defect's own atoms from its reference", "rows": ["Al1 -1.254 -1.153 0.144 +2.50 -0.25", "La2 1.254 1.153 -0.144 +2.13 –", "O3 -0.651 -0.275 1.632 -1.45 -0.16", "O4 0.215 -0.766 -0.909 -1.43 -0.61", "O5 -2.115 0.264 -0.739 -1.44 -0.40", "O6 -2.564 -2.218 1.015 -1.45 -0.26", "O7 -0.049 -2.691 1.042 -1.39 -0.38", "O8 -0.102 2.447 1.214 -1.33 -0.40", "O9 3.259 0.233 -0.935 -1.31 -0.48", "O10 1.977 0.284 1.952 -1.31 -0.43", "O11 -0.306 2.444 -1.474 -1.34 -0.31", "O12 2.541 2.785 -1.466 -1.35 -0.54", "O13 2.689 2.733 1.190 -1.33 -0.48", "O14 -2.861 -2.458 -1.504 -1.32 -0.53", "O15 0.031 -3.138 -1.608 -1.30 -1.01", "O16 -3.361 0.388 1.724 -1.33 -0.15", "Zr17 -1.572 -3.721 -2.685 +2.66 -0.54"]}, "references": {"Al_Hf(-1)": "One Al lies on a 7-fold site of Hf, with 6 O at 1.89 to 2.12 Å."}, "primitive_cell_Å": ["0.0000 5.0511 0.0000", "-0.0077 0.0000 5.0781", "5.2654 0.0000 -0.0080"], "supercell_matrix": [[-2, 1, -1], [1, -2, -1], [-1, -2, 1]], "nearest_image_Å": 12.5}, "run_times": ["r²SCAN relaxation in VASP, with core levels and a triplet's single point, 2 runs (144 atoms): 996 to 1,811 s each on 16 vCPUs (AMD EPYC).", "r²SCAN relaxation of the perfect cell in VASP, with core levels (144 atoms): 748 s on 16 vCPUs (AMD EPYC).", "r²SCAN single point in VASP, and its Bader charges in critic2, 3 runs (144 atoms): 243 to 264 s each on 16 vCPUs (AMD EPYC, Intel Xeon).", "r²SCAN single points without a core hole and with each, in VASP, from a semilocal warm-up, 3 runs (144 atoms): 366 to 1,646 s each on 16 vCPUs (AMD EPYC, Intel Xeon).", "HSE06 single point without a core hole, in VASP, from a semilocal warm-up, 3 runs (144 atoms): 1,276 to 1,790 s each on 16 vCPUs (AMD EPYC).", "HSE06 single point with a core hole, in VASP, from a semilocal warm-up, 8 runs (144 atoms): 953 to 2,579 s each on 16 vCPUs (AMD EPYC, Intel Xeon).", "PBEsol single points without a core hole and with each, in VASP, from a semilocal warm-up, 3 runs (144 atoms): 247 to 542 s each on 16 vCPUs (AMD EPYC, Intel Xeon).", "PBEsol single point without a core hole, in VASP, from a semilocal warm-up (144 atoms): 122 s on 16 vCPUs (AMD EPYC)."]}